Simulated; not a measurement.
{"formula": "Y3CuZn2", "space_group": "P4/mmm", "property": "relaxed structure and formation energy", "method": {"name": "r²SCAN", "program": "dft", "known_error": "On alloys and other crystals with few anions or none in our tests, it missed measured formation enthalpies by 0.05 eV per atom and volumes by 1.5% on average. Its competing phases and elements may have used any of our builds. Put on one zero, their energies agreed within 0.13 meV per atom in nine of ten, but about one magnetic run in fifty ended in another state."}, "notes": ["A learned potential took the relaxation's first steps, and DFT finished it. No distortion of lower symmetry was looked for, except any that an order of spins or orbitals brings, so the crystal may be unstable against one.", "The hull is built from a list of measured and predicted phases of these elements, in the same method. Most of those were relaxed by a learned potential and then loosely by DFT, which in a few left the potential's cell as it was.", "In our tests the cohesive energies of 22 transition metals missed by 0.4 eV per atom on average, and a compound carries its elements' errors in proportion.", "The states at the Fermi level are averaged over about 0.1 eV.", "A label such as Y1 counts that element's sites, in the structure's order.", "The formation energy is relative to hcp Y (ferromagnetic in r²SCAN, unlike the real metal; the moments lower that metal by about 40 meV per Y atom), fcc Cu and hcp Zn.", "Our list of phases has no other structure of this formula, so none was compared."], "structure": {"cell": {"a": 3.524, "c": 10.63}, "sites": [["Y", "1a", 0, 0, 0], ["Y", "2g", 0, 0, 0.3392], ["Cu", "1d", 0.5, 0.5, 0.5], ["Zn", "2h", 0.5, 0.5, 0.1669]], "relaxed_in": "r²SCAN", "before_relaxation": {"source": "a calculated one from the Alexandria database", "space_group": "P4/mmm", "cell": {"a": 3.548, "c": 10.643}, "sites": [["Y", "1a", 0, 0, 0], ["Y", "2g", 0, 0, 0.3381], ["Cu", "1d", 0.5, 0.5, 0.5], ["Zn", "2h", 0.5, 0.5, 0.1664]]}}, "values": {"formation_energy_eV_per_atom": -0.328, "energy_above_hull_meV_per_atom": 9, "cohesive_energy_eV_per_atom": 3.53, "band_gap_eV": 0.0, "states_at_fermi_level_per_eV_per_atom": 0.76, "unenhanced_sommerfeld_coefficient_mJ_per_K2_per_mol_of_atoms": 1.79, "density_g_per_cm3": 5.8, "volume_Å3_per_atom": 22.01, "magnetic_order": "none", "dimensions_of_bonding": 3, "is_polar": false, "nearest_neighbours_Å": {"Y–Cu": 3.02, "Y–Zn": 3.06}, "neighbours": {"Y1": "8 Zn at 3.06 Å and 6 Y (4 at 3.52 and 2 at 3.61 Å)", "Y2": "4 Cu at 3.02 Å, 4 Zn at 3.09 Å and 6 Y (1 at 3.42, 4 at 3.52 and 1 at 3.61 Å)", "Cu": "8 Y at 3.02 Å, 4 Cu at 3.52 Å and 2 Zn at 3.54 Å", "Zn": "8 Y (4 at 3.06 and 4 at 3.09 Å)"}, "shortest_distances_of_other_pairs_Å": {"Zn–Zn": 3.52}, "lowest_mixture_of_other_formulas": [{"formula": "YZn", "space_group": "Pm-3m", "share_of_atoms": 0.667, "formation_energy_eV_per_atom": -0.385, "structure_is_from": "the Materials Project"}, {"formula": "YCu", "space_group": "Pnma", "share_of_atoms": 0.333, "formation_energy_eV_per_atom": -0.242, "structure_is_from": "the Materials Project"}], "energy_above_that_mixture_meV_per_atom": 9}, "notes_on_the_results": {"notes": ["The relaxed crystal is itself among the listed phases, one from Alexandria.", "No lower state came from starting with parallel or opposed spins."]}, "run_times": {"relaxation_and_ground_state": ["The learned potential PET-MAD, first guess at the structure, which DFT may not use (6 atoms): 14 s on 4 vCPUs (Intel Xeon).", "r²SCAN single point, 16 runs: from 9 s (6 atoms, 256 k-points, light settings) to 35 s (12 atoms, 128 k-points, spin-polarised, light settings) on 4 vCPUs (Intel Xeon), summing to 6.0 min.", "r²SCAN relaxation (6 atoms, 288 k-points, 5 steps): 21 s on 4 vCPUs (Intel Xeon).", "r²SCAN single point with band energies (6 atoms, 324 k-points, bands at 164 k-points): 24 s on 4 vCPUs (Intel Xeon).", "Together these used 28 vCPU-minutes."]}}